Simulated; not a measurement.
{"formula": "SrPtGe3", "space_group": "I4mm", "property": "surface energy and work function", "of": {"face": "(1 0 1)", "terminations": ["Sr, with Ge at 1.00 Å beneath it as cut", "Ge, with Ge at 0.60 Å and Pt at 1.61 Å beneath it as cut"]}, "method": {"name": "r²SCAN on a slab", "program": "dft", "known_error": "In our r²SCAN tests, work functions were 0.2 eV too low on average and up to 0.7 (37 faces of 16 crystals), and five elements' mean surface energies within 21% of measurement; compounds' are untested."}, "notes": ["The surface stress is rough: in our test on one face of a metal, it went from 0.8 to 1.9 N/m with the mesh and the thickness.", "The cut breaks 24.0 Sr–Ge (3.33 to 3.44 Å), 8.0 Sr–Pt (3.52 Å), 4.0 Ge–Ge (2.70 Å) and 4.0 Pt–Ge (2.51 Å) bonds per nm², for the two new faces together.", "The slab's two sides differ, so its energy and stress are their means, and any pair of numbers is in the order of the terminations.", "The slab is bare and stoichiometric. A learned potential (PET-OMat) chose its cut and starting positions, from which r²SCAN relaxed it, with its middle held. A reconstruction may have been missed, and no other thickness was tried.", "The values leave out spin–orbit coupling."], "structure": {"cell": {"a": 4.504, "c": 10.152}, "sites": [["Sr", "2a", 0, 0, 0], ["Pt", "2a", 0, 0, 0.3534], ["Ge", "2a", 0, 0, 0.5973], ["Ge", "4b", 0, 0.5, 0.244]], "relaxed_in": "r²SCAN", "starting_structure": "a calculated one from the Materials Project", "slab": {"atoms": 20, "thickness_A": 16.5, "surface_cell": {"a": 4.5, "b": 5.99, "gamma": 112.1}}}, "values": {"mean_surface_energy_J_per_m2": 0.92, "work_function_eV": [2.04, 4.62], "mean_tensile_surface_stress_averaged_over_directions_N_per_m": 1.3, "outer_atoms_move_out_from_slab_middle_A": [{"Sr": -0.27}, {"Ge": -0.02}]}, "ground_state": {"method": "r²SCAN", "program": "dft", "energy_above_hull_meV_per_atom": 0, "magnetic_order": "none"}, "notes_on_the_results": {"notes": ["Another cut of this face gives 0.89 J/m², as the mean of its two sides."]}, "run_times": {"this_property": ["The learned potential PET-OMat, first guess at the structure, which DFT may not use (5 atoms): 6 s on 4 vCPUs (AMD EPYC).", "The learned potential PET-OMat, screening and relaxations of candidate slabs, 3 runs (at most 112 atoms): from 31 s (1 face) to 2.9 min (12 faces) on 16 vCPUs (AMD EPYC), summing to 3.9 min.", "r²SCAN relaxation in a fixed cell, 5 runs (cell with vacuum): from 12 s (15 atoms, 64 k-points, 4 steps) to 2.1 min (40 atoms, 35 k-points, 4 steps) on 16 vCPUs (AMD EPYC), summing to 4.7 min.", "r²SCAN single point, 7 runs: from 31 s (5 atoms, 2,088 k-points) to 3.0 min (40 atoms, 70 k-points, cell with vacuum) on 16 vCPUs (AMD EPYC), summing to 8.5 min.", "r²SCAN single point, 3 runs: from 43 s (15 atoms, 144 k-points, cell with vacuum) to 2.0 min (5 atoms, 2,304 k-points) on 4 vCPUs, summing to 4.3 min.", "Together these used 4.9 vCPU-hours.", "These runs were for 5 cuts of its faces together."]}}